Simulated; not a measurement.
{"formula": "Co4As3S5", "space_group": "R3", "property": "magnetic moments under pressure", "method": {"name": "r²SCAN, from cells of slightly less and more volume with the shape and atoms relaxed, at 0 K", "program": "dft", "known_error": "In our tests of r²SCAN on three strongly magnetic metals, the net moment's fall with pressure was within 12% of the measured one in two of them, but three times too small in YFe₂, and in 29 crystals whose d ln m/d ln V was 1 or more, another meta-GGA found no magnetic order in half, and typically differed by a factor of two in the rest."}, "notes": ["The remaining notes are on the crystal's structure and ground state.", "r²SCAN can give a metal moments that are too large, or that the real one lacks, and can choose the wrong order."], "values": {"log_moment_slope_with_log_volume": 2.55, "hydrostatic_bulk_modulus_GPa": 132}, "structure": {"cell": {"a": 7.859, "c": 9.588}, "sites": [["Co", "3a", 0, 0, 0], ["Co", "9b", 0.0007, 0.5067, 0.992], ["As", "9b", 0.0074, 0.2519, 0.8672], ["S", "3a", 0, 0, 0.3781], ["S", "3a", 0, 0, 0.6058], ["S", "9b", 0.0909, 0.6772, 0.7876]], "relaxed_in": "r²SCAN", "starting_structure": "a calculated one, made by putting other elements into a structure from the Materials Project or the Crystallography Open Database and relaxing it with the learned potential PET-OMat"}, "ground_state": {"method": "r²SCAN", "program": "dft", "energy_above_hull_meV_per_atom": 40, "magnetic_order": "ferromagnetic"}, "notes_on_the_results": {"notes": ["With 2% less and more volume (steps of 0.02 in ln V), and the shape and atoms relaxed, in the same magnetic order, the pressure changes by +2.78 and −2.52 GPa, which is a bulk modulus of 132 GPa. Each 1% of volume changes a by 0.36% and c by 0.27%.", "The integral of the spin density's size, which is 0.14 μB per atom, changes by −4.53% when squeezed and by +5.69% when stretched, so d ln m/d ln V is 2.55. The net moment doesn't change."]}, "run_times": {"this_property": ["r²SCAN relaxation in a fixed cell, 5 runs (12 atoms, 648 k-points, spin-polarised): from 39 s (3 steps) to 1.7 min (4 steps) on 16 vCPUs, summing to 6.1 min."]}}